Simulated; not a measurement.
{"formula": "TiNb2S6", "space_group": "C2/m", "property": "plasma frequency and Fermi velocity", "method": {"name": "r²SCAN+rVV10", "program": "The DFT code and BoltzTraP2 26.3.1", "known_error": "In our tests on 28 metals, its plasma frequencies missed the measured ones by 13% in the median and were mostly too high, most of all in the magnets Fe and FeSn, at 1.7 and 2.6 times the measured."}, "notes": ["BoltzTraP2 interpolated the bands from 314 irreducible k-points. The sums over the Fermi surface are at 300 K, without spin–orbit coupling. The plasma frequency is Drude's, unscreened. All electrons are taken to have one mean free path λ, which isn't calculated. Correlations that make electrons heavier are left out."], "values": {"plasma_frequency_eV": 3.64, "rms_fermi_velocity_1e5_m_per_s": 4.51, "resistivity_times_mean_free_path_1e-16_ohm_m2": 17.4, "lowest_plasma_frequency_eV": 1.48, "highest_plasma_frequency_eV": 4.55, "resistivity_times_mean_free_path_along_best_axis_1e-16_ohm_m2": 11.0, "resistivity_times_mean_free_path_along_worst_axis_1e-16_ohm_m2": 97.1}, "structure": {"cell": {"a": 13.116, "b": 3.378, "c": 8.285, "beta": 108.32}, "sites": [["Ti", "2a", 0, 0, 0], ["Nb", "4i", 0.3321, 0, 0.6669], ["S", "4i", 0.0259, 0, 0.3042], ["S", "4i", 0.3101, 0, 0.3587], ["S", "4i", 0.3631, 0, 0.9756]], "relaxed_in": "r²SCAN+rVV10", "starting_structure": "a calculated one from the Alexandria database"}, "ground_state": {"method": "r²SCAN+rVV10", "program": "dft", "energy_above_hull_meV_per_atom": 32, "magnetic_order": "none"}, "notes_on_the_results": {"notes": ["The plasma frequency is 4.55 eV along b, 4.10 at 26° from [101] and 1.48 along [10−1], with a root mean square of 3.64. On their own k-mesh, these sums have 0.48 states per eV and atom at the Fermi level.", "The resistivity times λ is 11.0 × 10⁻¹⁶ Ω m² along b, 14.1 at 26° from [101] and 97.1 along [10−1], with a harmonic mean of 17.4."]}, "run_times": {"this_property": ["r²SCAN+rVV10 single point with band energies, 3 runs (9 atoms, 288 k-points): from 9 s (bands at 138 k-points) to 10 s (bands at 320 k-points) on 16 vCPUs (AMD EPYC), summing to 29 s.", "BoltzTraP2, band interpolation and Boltzmann transport, 2 runs (9 atoms, 5 bands): 3 s (138 irreducible k-points) and 3 s (314 irreducible k-points) on 4 vCPUs (AMD EPYC).", "Together these used 8.1 vCPU-minutes."]}}